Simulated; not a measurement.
{"subject": "A step of wet etching: the Zr–O bond of Zr(OH)₃–OZr(OH)₃, attacked in water by OH⁻, with 1 further water molecule", "context": "The cluster is a free molecule that stands for one site of ZrO₂, with no lattice to hold it. A metal starts with at most four neighbours here, fewer than it has in many solids, and so may react far more easily than its film. Its levels include its uptake of water, which is taken to be fast, so they aren't like for like with a nonmetal's. It can take up only the case's own few waters, which it shares with any second metal, so it may still have too few. The etchant is met in TMAH, KOH and ammonia baths. Clusters and etchants are crossed systematically, so this needn't be a workable etch, and one step's rate isn't a film's etch rate.", "cluster_smiles": "[OH][Zr]([OH])([OH])[O:2][Zr:1]([OH])([OH])[OH]", "etchant_smiles": "[OH-:3]", "numbered_atoms": "1 is the centre, 2 leaves it, and 3 or an atom like it attacks. Protons on N, O, S and halogens are free to move, so the names are of the starting forms.", "total_charge": -1, "method": {"search": "A learned potential (OrbMol-v2), with a correction for the solvent that we fitted to DFT, searched at random for the complexes, intermediates and saddles, with protons passing directly or by way of the other molecules. It kept only paths on which the named etchant breaks the named bond, though a water may bind the centre too, and which leave the cluster's other bonds whole. So an attack by another of the molecules, on another bond or on a capping group may be faster. It also left out structures with a further bridge to a metal, which can be much lower. Most of that search ran on a quicker network that we taught to copy the potential, which then refined the lowest. A second search tried more of the waters on each metal, and other ways of sharing them and their protons, at the minima and saddles of the likelier paths, and a third did so again at those that then seemed to decide the barrier. DFT converged those that seemed clearly lower, and ωB97M-V chose among them. B3LYP-D4 binds each of a metal's ligands about 10 kJ/mol more weakly than ωB97M-V. That, and its liking for H₃O⁺, were then allowed for in choosing those forms, the paths and the side wells. All structures are closed shells, so no path by way of radicals, or of the solid's own electrons and holes, was searched.", "structures_and_vibrations": "B3LYP-D4 in PySCF, in a C-PCM continuum of water with SMD's radii (but at least 2 Å for metals), then converged the lowest candidates, followed each saddle downhill to both its ends by relaxations in short steps, and gave the vibrations, by differences of its forces. Its basis is def2-SVP on H to F, and def2-TZVP on heavier atoms without the main groups' f functions, with diffuse functions on N, chalcogens and halogens. Every structure, vibration and energy here is from DFT or beyond. ", "energies": "Final energies are single points by PySCF, in the def2-TZVPD basis with density fitting, in SMD's continuum of water at 25 °C, with SMD18's radii for Br and I and at least 2 Å for each metal. Elements past Kr have def2's scalar-relativistic core potentials, and there is no other relativity, no spin–orbit coupling and no counterpoise correction. The second continuum is C-PCM, with 1.2 times the van der Waals radii (1.32 Å for H, and at least 2.4 Å for metals) and no surface tensions. The values in a vacuum are on the same structures. There most ions with two or more negative charges don't bind their last electrons, which only the basis holds in. CCSD(T) is a composite estimate of its basis limit in a vacuum, with ωB97M-V's solvation energy added: Hartree–Fock in quadruple zeta, MP2's correlation extrapolated from triple and quadruple zeta (both by PySCF), and Psi4's DLPNO-CCSD(T) less its local MP2 in triple zeta, with its normal cut-offs, but for a tight one on pairs and looser ones on triples. The bases are jun-cc-pV(n+d)Z for H, B to F and Al to Cl, cc-pwCVnZ for the d block, and aug-cc-pwCVnZ less its highest diffuse shell for the heavier p block, with core potentials from Cu on. The d block's outer cores and the heavier p block's d shells are correlated, and other cores are frozen. On 14 small reactions of ours, the local approximation was 0.014 eV (0.6% of their mean size) from canonical CCSD(T) on average, and at most 0.04 eV (3%), and bound every complex a little too weakly.", "charges_and_bond_orders": "Charges, Wiberg's bond orders (both in intrinsic atomic orbitals) and frontier levels are ωB97M-V's in SMD. Atoms are numbered by their lines in that point's own structure, and angles are in degrees.", "free_energies": "A free energy adds to each method's energy the zero-point and thermal terms of a rigid rotor and harmonic oscillator, with Grimme's free-rotor entropy for soft modes, at 1 mol/L. Each state is the lowest arrangement that was found for it, with no symmetry number or entropy of conformers, so values are for one bond. Changes of conformer and of hydrogen bonds, the moves of protons away from an intermediate's centre or within the reactants' and products' complexes, and a metal's uptake of water are all taken to be fast.", "barriers_and_rates": "The barrier is the largest rise in free energy along the path, from the separate reactants, their complex, or any intermediate that is reached before that rise's top. B3LYP-D4, with estimated thermal terms, judges which minima off the path are so reached. But where such a minimum seemed deep enough to raise the barrier, and its way in lay within about 30 kJ/mol of that top, ωB97M-V at 25 °C settles it for all methods. Every method's barrier is along the path that is lowest by ωB97M-V, which needn't be its own lowest. Rates are Eyring's, with no tunnelling or recrossing. The continuum is that of pure water at 25 °C at every temperature, which is a rough stand-in for a hot or concentrated bath, and its own entropy is counted in the energy. Bringing molecules together costs a gas's entropy here, so a barrier from the separate reactants probably grows too fast with temperature, by roughly 15 kJ/mol in 100 K, and these rates give no reliable activation energy."}, "known_errors": "These calculations missed their check against measurements, in every method. On 31 measured rates of molecules in water, ωB97M-V's barriers are 13 kJ/mol (17%) off on average, which is over a hundredfold in rate. It orders 49 of 53 clearly different pairs of molecules' rates rightly, but its differences are about as far off as the measured ones are large. Against 19 etch rates of Si, Ge and their compounds, each taken as one site's barrier, it's 27 kJ/mol (30%) off, and orders only 16 of 21 clear pairs rightly, so it doesn't predict selectivities. Its 22 activation energies are 30 kJ/mol (51%) too low on average. No molecule tested an oxidation, fluoride's attack on Si, or any bond of Si or Ge but Si–O, and nothing tested HfO₂, ZrO₂, a low-k film or any III–V compound but AlN. For metals, ωB97M-V's barriers are 15 kJ/mol (29%) too low on average for eight exchanges on dissolved Al and Ga. Against nine etch rates of metals' oxides they are 44 (54%) too low, and order only 8 of 14 clear pairs rightly. The continuum alone hydrates a small ion too weakly, so with few waters the separate reactants lie too high, by tens of kJ/mol where there are none, and the levels above them are too low. The barrier can still be much higher, with so little water to carry a proton or hydrate the group that leaves. Water's own path also runs in such a bath, so a barrier above water's doesn't mean that this etchant slows the step. In our own tests, three new searches in place of the one, with an earlier and less thorough way of following them up, moved 102 barriers by 4 kJ/mol (6%) on average, 13 of them by over 10, and by at most 26. Converging and vibrating the structures again in a triple-zeta basis on every atom moved 21 smaller cases' barriers by 1.2 kJ/mol (1.4%) on average, and by at most 4. The forces leave out the grid's response. Adding it, on a finer grid, moved 34 structures' free energies by 0.3 kJ/mol on average (0.4% of a typical barrier), and by at most 3.", "separate_reactants": {"about": "The zero of every level is the cluster alone at 1 mol/L, and the etchant together with its waters at 1 mol/L, each in the continuum. Its metal has taken up no more water there, so the other levels include any that it then binds.", "cluster": {"centre": "Zr6", "centre's_charge": 1.84, "centre's_neighbours": [{"atoms": "Zr6–O5", "group": "O(Zr), which leaves", "length_ang": 1.965, "bond_order": 0.93, "charge": -0.84, "hydrogen_bonds_accepted": 0}, {"atoms": "Zr6–O7", "group": "OH", "length_ang": 2.01, "bond_order": 0.8, "charge": -0.86, "hydrogen_bonds_accepted": 1, "angle_from_the_leaving_atom": 103}, {"atoms": "Zr6–O8", "group": "OH", "length_ang": 1.994, "bond_order": 0.86, "charge": -0.87, "hydrogen_bonds_accepted": 0, "angle_from_the_leaving_atom": 111}, {"atoms": "Zr6–O9", "group": "OH", "length_ang": 1.986, "bond_order": 0.89, "charge": -0.86, "hydrogen_bonds_accepted": 0, "angle_from_the_leaving_atom": 114}], "highest_filled_eV": -10.892, "lowest_empty_eV": 0.507}, "etchant_with_its_waters": {"molecules": "OH⁻ + H₂O", "highest_filled_eV": -9.357}}, "mechanism": "hydrolysis, in which the metal's uptake of water isn't counted as a step of its own", "lowest_path_found": [{"point": "the reactants' complex", "molecules": "Zr₂H₉O₉⁻", "free_energy_at_25_C_kJ_per_mol": {"ωB97M-V": -95.3, "PBE0-D3(BJ)": -79.8, "r²SCAN-D4": -93.3, "LC-ωPBE-D3(BJ)": -88.2, "ωB97M-V in C-PCM": -149.9}, "energy_without_thermal_terms_by_ωB97M-V_kJ_per_mol": -153.4, "centre": "Zr6", "centre's_charge": 1.75, "centre's_neighbours": [{"atoms": "Zr6–O5", "group": "O(Zr), which leaves", "length_ang": 1.968, "bond_order": 0.91, "charge": -0.86, "hydrogen_bonds_accepted": 0}, {"atoms": "Zr6–O7", "group": "OH", "length_ang": 2.035, "bond_order": 0.76, "charge": -0.92, "hydrogen_bonds_accepted": 0, "angle_from_the_leaving_atom": 118}, {"atoms": "Zr6–O8", "group": "OH", "length_ang": 2.042, "bond_order": 0.74, "charge": -0.93, "hydrogen_bonds_accepted": 0, "angle_from_the_leaving_atom": 118}, {"atoms": "Zr6–O9", "group": "OH", "length_ang": 2.015, "bond_order": 0.84, "charge": -0.88, "hydrogen_bonds_accepted": 0, "angle_from_the_leaving_atom": 99}, {"atoms": "Zr6–O10", "group": "OH₂", "length_ang": 2.308, "bond_order": 0.31, "charge": -0.76, "hydrogen_bonds_accepted": 0, "angle_from_the_leaving_atom": 86}]}, {"point": "saddle 1", "what": "Between the two ends of its descents, Zr6–O5 breaks.", "unstable_mode_per_cm": "77i", "that_mode_mostly_changes": ["O5–Zr6"], "free_energy_at_25_C_kJ_per_mol": {"ωB97M-V": -38.8, "PBE0-D3(BJ)": -30.0, "r²SCAN-D4": -41.3, "LC-ωPBE-D3(BJ)": -32.7, "ωB97M-V in C-PCM": -83.5}, "energy_without_thermal_terms_by_ωB97M-V_kJ_per_mol": -105.8, "centre": "Zr6", "centre's_charge": 1.8, "centre's_neighbours": [{"atoms": "Zr6–O5", "group": "OH(Zr), which leaves", "length_ang": 3.259, "bond_order": 0.05, "charge": -0.89, "hydrogen_bonds_accepted": 1}, {"atoms": "Zr6–O7", "group": "OH", "length_ang": 1.977, "bond_order": 0.9, "charge": -0.9, "hydrogen_bonds_accepted": 0, "angle_from_the_leaving_atom": 73}, {"atoms": "Zr6–O8", "group": "OH", "length_ang": 1.999, "bond_order": 0.89, "charge": -0.86, "hydrogen_bonds_accepted": 0, "angle_from_the_leaving_atom": 166}, {"atoms": "Zr6–O9", "group": "OH", "length_ang": 2.011, "bond_order": 0.81, "charge": -0.92, "hydrogen_bonds_accepted": 0, "angle_from_the_leaving_atom": 59}, {"atoms": "Zr6–O10", "group": "OH", "length_ang": 1.98, "bond_order": 0.89, "charge": -0.89, "hydrogen_bonds_accepted": 0, "angle_from_the_leaving_atom": 83}]}, {"point": "the products' complex", "molecules": "ZrH₅O₅⁻ + ZrH₄O₄", "free_energy_at_25_C_kJ_per_mol": {"ωB97M-V": -40.5, "PBE0-D3(BJ)": -35.7, "r²SCAN-D4": -43.7, "LC-ωPBE-D3(BJ)": -36.0, "ωB97M-V in C-PCM": -77.5}, "energy_without_thermal_terms_by_ωB97M-V_kJ_per_mol": -105.5, "centre": "Zr6", "centre's_charge": 1.82, "centre's_neighbours": [{"atoms": "Zr6–O5", "group": "OH(Zr), which leaves", "length_ang": 3.867, "bond_order": 0, "charge": -0.88, "hydrogen_bonds_accepted": 1}, {"atoms": "Zr6–O7", "group": "OH", "length_ang": 1.976, "bond_order": 0.9, "charge": -0.9, "hydrogen_bonds_accepted": 0}, {"atoms": "Zr6–O8", "group": "OH", "length_ang": 1.988, "bond_order": 0.87, "charge": -0.91, "hydrogen_bonds_accepted": 0}, {"atoms": "Zr6–O9", "group": "OH", "length_ang": 2.005, "bond_order": 0.86, "charge": -0.87, "hydrogen_bonds_accepted": 0}, {"atoms": "Zr6–O10", "group": "OH", "length_ang": 1.988, "bond_order": 0.87, "charge": -0.91, "hydrogen_bonds_accepted": 0}]}], "barrier": {"at_25_C_kJ_per_mol": {"ωB97M-V": 56.5, "PBE0-D3(BJ)": 49.8, "r²SCAN-D4": 52.1, "LC-ωPBE-D3(BJ)": 55.5, "ωB97M-V in C-PCM": 72.4}, "range_over_the_methods_kJ_per_mol": 22.6, "that_range_as_percent_of_ωB97M-V's_barrier": 40, "by_ωB97M-V_it_runs": "from the reactants' complex to saddle 1", "its_parts_by_ωB97M-V_kJ_per_mol": {"energy_in_a_vacuum": 35.7, "the_continuum": 11.9, "zero_point_energy": 3.0, "thermal_enthalpy": -5.3, "minus_T_times_entropy": 11.2}, "the_same_rise_by_the_structures'_B3LYP-D4_kJ_per_mol": 54.7}, "rates": [{"celsius": 25, "barrier_by_ωB97M-V_kJ_per_mol": 56.5, "log10_of_the_rate_per_second_with_1_mol_per_L_of_etchant": {"ωB97M-V": 2.9, "PBE0-D3(BJ)": 4.1, "r²SCAN-D4": 3.7, "LC-ωPBE-D3(BJ)": 3.1, "ωB97M-V in C-PCM": 0.1}}, {"celsius": 80, "barrier_by_ωB97M-V_kJ_per_mol": 58.4, "log10_of_the_rate_per_second_with_1_mol_per_L_of_etchant": {"ωB97M-V": 4.2, "PBE0-D3(BJ)": 5.2, "r²SCAN-D4": 4.9, "LC-ωPBE-D3(BJ)": 4.4, "ωB97M-V in C-PCM": 1.9}}], "net_reaction": {"about": "That bond's reaction with the neutral reagent, between separate molecules in the continuum with no explicit water, each at 1 mol/L but for water, which is pure. Against eight measured equilibria, ωB97M-V's net reactions are 28 kJ/mol (109%) too favourable for the four in which HF replaces a borate's OH, and 6 (47%) off on average for the rest.", "smiles": "O + [OH][Zr]([OH])([OH])[O][Zr]([OH])([OH])[OH] >> [OH][Zr]([OH])([OH])[OH] + [OH][Zr]([OH])([OH])[OH]", "free_energy_at_25_C_kJ_per_mol": {"ωB97M-V": 3.5, "PBE0-D3(BJ)": 7.0, "r²SCAN-D4": 6.9, "LC-ωPBE-D3(BJ)": 4.0, "CCSD(T)": 14.0, "ωB97M-V in C-PCM": -0.5}, "energy_without_thermal_terms_by_ωB97M-V_kJ_per_mol": 39.0}, "starts_in_the_search": 9412, "series": ["M(OH)₃–OM(OH)₃, in which what changes is the element M", "Zr(OH)₃–OZr(OH)₃ with each etchant"], "structures_ang": {"the separate cluster": ["O -2.193 0.197 0.410", "Zr -0.830 1.626 0.613", "O -0.705 2.315 2.484", "O -1.152 3.175 -0.607", "O 0.803 0.642 0.095", "Zr 1.154 -1.198 -0.498", "O -0.678 -2.026 -0.481", "O 2.355 -2.143 0.782", "O 2.017 -1.304 -2.283", "H -1.859 -0.671 0.086", "H -0.730 1.782 3.292", "H -1.416 3.128 -1.537", "H -1.011 -2.685 -1.108", "H 2.250 -2.194 1.743", "H 1.997 -0.644 -2.992"], "the reactants' complex": ["O 1.104 -0.978 -2.901", "Zr 1.374 -1.008 -0.867", "O 1.445 -3.056 -0.887", "O 3.229 -0.978 0.041", "O -0.279 -0.841 0.231", "Zr -1.674 0.310 1.009", "O -1.453 0.901 2.944", "O -2.843 1.392 -0.269", "O -3.061 -1.094 1.415", "O -0.233 2.055 0.554", "O 1.627 1.107 -0.887", "H 1.067 -0.112 -3.333", "H 2.158 -3.688 -1.046", "H 3.629 -1.837 0.237", "H -0.808 1.584 3.179", "H -3.748 1.093 -0.440", "H -3.963 -1.025 1.754", "H 0.553 1.758 -0.046", "H -0.605 2.860 0.165", "H 2.481 1.557 -0.854"], "saddle 1": ["O -1.637 2.978 -1.271", "Zr -1.215 1.288 -0.236", "O -1.870 -0.464 -1.096", "O 0.014 1.440 1.441", "O 0.606 0.968 -1.206", "Zr 1.719 -1.852 -0.008", "O 1.876 -0.502 1.428", "O 2.775 -3.495 0.416", "O 2.348 -1.153 -1.786", "O -0.175 -2.396 -0.197", "O -2.804 1.426 1.027", "H -2.400 3.520 -1.022", "H -2.800 -0.714 -1.000", "H -0.431 1.598 2.287", "H 1.215 0.242 1.504", "H 3.429 -3.588 1.123", "H 1.828 -0.341 -1.969", "H -3.018 1.367 1.966", "H -0.846 -1.746 -0.536", "H 1.387 1.424 -0.862"], "the products' complex": ["O 1.355 -0.013 1.447", "Zr 1.133 1.245 -0.159", "O 0.485 0.341 -1.887", "O 3.099 1.109 -0.697", "O -0.821 1.718 0.396", "Zr -1.834 -2.011 0.254", "O -2.622 -0.256 0.703", "O -0.253 -2.232 1.439", "O -3.048 -3.599 0.410", "O -1.128 -1.852 -1.597", "O 1.424 3.277 -0.017", "H 2.250 -0.250 1.730", "H 1.139 0.182 -2.584", "H 3.823 1.733 -0.832", "H -2.020 0.537 0.616", "H 0.374 -1.465 1.491", "H -3.956 -3.596 0.747", "H 2.313 3.603 -0.217", "H -0.535 -1.076 -1.775", "H -1.178 2.606 0.531"]}, "run_times": ["search by a learned potential (OrbMol-v2) plus a model of solvation, 5 runs (5 to 20 atoms): 34 to 1,023 s each on 16 vCPUs (AMD EPYC, Intel Xeon).", "convergence of saddles, with the descents to their ends, by B3LYP-D4 in C-PCM water, in PySCF (20 atoms): 905 s on 8 vCPUs (AMD EPYC).", "relaxation of the lowest candidates by B3LYP-D4 in C-PCM water, in PySCF, 4 runs (15 to 20 atoms): 130 to 955 s each on 8 vCPUs (AMD EPYC, Intel Xeon).", "vibrations by B3LYP-D4 in C-PCM water, in PySCF, 4 runs (15 to 20 atoms): 340 to 752 s each on 16 vCPUs (AMD EPYC, Intel Xeon).", "def2-TZVPD single points in PySCF, in four functionals in SMD water, and in ωB97M-V also in C-PCM and a vacuum, 7 runs (3 to 20 atoms): 18 to 1,012 s each on 4 vCPUs (AMD EPYC).", "search by a learned potential (OrbMol-v2) plus a model of solvation, 3 runs (3 to 9 atoms): 10 to 234 s each on 4 vCPUs (AMD EPYC).", "relaxation of the lowest candidates by B3LYP-D4 in C-PCM water, in PySCF, 3 runs (3 to 9 atoms): 17 to 136 s each on 4 vCPUs (AMD EPYC).", "vibrations by B3LYP-D4 in C-PCM water, in PySCF, 3 runs (3 to 9 atoms): 7 to 128 s each on 4 vCPUs (AMD EPYC)."]}